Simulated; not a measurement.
{"formula": "MgAu6Zn12", "space_group": "R-3", "property": "optical response and colour of a metal", "method": {"name": "r²SCAN", "program": "dft", "known_error": "In our tests on 21 metals, its reflectance near 633 nm missed the measured one by 4 percentage points in the median, but by 19 to 28 in copper, TiN and AuAl₂, and in an earlier test by 38 in VN."}, "notes": ["The spectrum is that of independent particles, without local fields or spin–orbit coupling. The free electrons' damping isn't calculated, but taken as 0.1 eV. The transitions between bands are smeared by 0.1 eV, and their lifetimes, which would smooth peaks and dips, are left out.", "A reflectance is a flat surface's at normal incidence, and the colour is that of its mirror reflection in daylight. They and ε are means over polarisations. The film is free-standing and has that mean ε, and the sunlight is AM1.5G. The sphere is far smaller than the wavelength, and a value for a range is a mean over photon energy.", "r²SCAN puts the filled d bands of Au too high, so any transitions from them begin too low, in a true metal by some tenths of an eV.", "The lowest plasmon is taken as the first energy at which ε₁ rises through zero with an ε₂ under 2, or under 5 if that zero is sharp. The strongest peak of energy loss can lie far higher. Over 8 eV ε₁ often grazes zero, so the plasmon can be many eV wide, and another zero could have counted. Its energy hasn't been tested against measurement."], "structure": {"cell": {"a": 9.376, "c": 11.88}, "sites": [["Mg", "3a", 0, 0, 0], ["Au", "18f", 0.0188, 0.4224, 0.7179], ["Zn", "18f", 0.0551, 0.8422, 0.4143], ["Zn", "18f", 0.0619, 0.1826, 0.7982]], "relaxed_in": "r²SCAN", "starting_structure": "a calculated one from the Alexandria database"}, "values": {"unscreened_plasma_energy_of_free_electrons_eV": 5.59, "least_unscreened_plasma_energy_over_polarisations_eV": 5.29, "polarisation_of_plasmon_and_onset": "along c", "lowest_plasmon_eV": 10.1, "interband_onset_eV": null, "reflectance_percent": {"450 nm": 72, "550 nm": 72, "633 nm": 72, "650 nm": 72}, "permittivity_at_633_nm": {"ε1": -17, "ε2": 32}, "interband_ε2": {"0.5 eV": 66, "0.75 eV": 55, "1 eV": 45, "1.25 eV": 51, "1.5 eV": 47, "2 eV": 31, "3 eV": 12, "5 eV": 3.3}, "plasmonic_quality_−ε1/ε2_at_633_nm": 0.54, "colour_CIELAB": {"L*": 88, "a*": 0, "b*": 0, "C*": 0}, "sunlight_absorbed_by_an_opaque_piece_percent": 27, "daylight_through_a_10_nm_film_percent": 14, "width_of_hyperbolic_range_eV": 0.0, "absorption_of_a_small_sphere_in_water_um2_per_um3": {"400 to 700 nm": 9.8, "700 to 1350 nm": 2.8}, "mean_interband_ε2_from_800_to_2500_nm": 51}, "ground_state": {"method": "r²SCAN", "program": "dft", "energy_above_hull_meV_per_atom": 46, "magnetic_order": "none"}, "notes_on_the_results": {"notes": ["The free electrons' plasma energy is 5.59 eV (5.3 across c and 6.2 along c). The plasmon is given for light polarised along c, where the crystal conducts best. With the transitions between bands, the lowest plasmon lies at 10.10 eV, where that polarisation's ε₁ rises through zero and ε₂, with the free electrons' part, is 1.9.", "For light polarised along c, the ε₂ of the transitions between bands is already over 1 at 0.3 eV, the lowest energy that is looked at, so no onset is given. A clear window, in which it stays under 1 just above the plasmon, is looked for only where the plasmon lies under 5 eV.", "At 633 nm, depending on the polarisation, it reflects 71% across c and 75% along c, a contrast of 4 points.", "The absorption of a small sphere of it in water has no strong, clear peak between 0.5 and 5 eV, but rises to 159 μm² per μm³ by 5 eV. The sphere's plasmon needs ε₁ near −3.5 and a small ε₂.", "From 1.03 eV to 1.21 eV, ε₁ is negative for one polarisation and positive for another. But to count as hyperbolic it has to be larger in size than ε₂ in both, and no such range is 0.05 eV wide. Within that stretch it comes nearest at 1.12 eV, where ε is 2.5 + 52i across c and −22 + 49i along c."]}, "run_times": {"this_property": ["r²SCAN single point with independent-particle optics (19 atoms, 250 k-points, 228 bands, k·p interpolation between the k-points): 64 s on 16 vCPUs (Intel Xeon)."]}}